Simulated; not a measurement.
{"material": "Fm-3m NiSi₂(110) on Fm-3m VN(100)", "family": "joints between two conductors", "design": {"substrate": "VN", "film": "NiSi2", "fit": 1}, "method": "One abrupt interface between two stoichiometric slabs in vacuum, at 0 K, with the film strained to the substrate. Indices are on the axes of each space group's standard setting. Each crystal was relaxed beforehand in r²SCAN+rVV10 in VASP. The learned potential PET-MAD ranked its faces and endings, and with D3 chose the arrangement, and but for magnetic metals and some other magnets set the film's thinning and inner displacements and each slab's far face, which DFT holds as they are. r²SCAN+rVV10 in our DFT code (PAW, 480 eV, dipole correction) relaxed up to 6 Å on each side of the interface, and the same atoms of each slab alone, for up to three pairs of endings. The values are those of the pair with the highest work of separation less the cost of its two cuts, which is the potential's less what the bare slabs gain in DFT.", "check_against_measurements": {"summary": "The works were compared with published values for 30 pairs. The 6 pairs of solid elements, whose values rest on estimated surface energies, were 0.27 J/m² off (root mean square), but the 24 of a metal on a carbide, nitride or boride, mostly measured as liquid drops and then raised by 28% (the median by which the solid metals' calculated surface energies exceed their liquids' measured surface tensions), were 1.3 J/m² too high on average, and their differences hardly beat predicting none (1.15 against 1.26 J/m²). The work functions of 41 faces, nearly all of elements, were 0.31 eV off, and 0.11 eV too low on average. Works between other compounds, and the distance, are unchecked. About a fifth of the library was added after this comparison: most of its magnets, ordered alloys and semimetals, every crystal of over 24 atoms, and those with Pr, Nd or a noble gas.", "properties": {"work of separation": {"bar": "missed, with an error in a change of 1.18 J/m², against a bar of 0.45 and 1.44 for predicting no change", "least_change_taken_as_resolved": "1.45 J/m²"}, "contact potential": {"bar": "missed, with an error in a change of 0.41 eV, against a bar of 0.30 and 0.82 for predicting no change", "least_change_taken_as_resolved": "0.45 eV"}}}, "warnings": ["VN is taken to have no magnetic order, and so has no spin here, whether or not r²SCAN would give it a moment.", "Nothing tests how far the two crystals would react in time, or whether this interface could be grown. Other faces, endings or oxygen contents can give very different values."], "substrate": {"formula": "VN", "space_group": "Fm-3m", "lattice_lengths_A": [4.099, 4.099, 4.099], "face": "(100)", "cells_in_the_ending": 1, "outer_planes_before_relaxing": "VN, VN at 2.0 Å", "on_the_relaxed_bare_face": "each element's outermost atom lies at a depth of 0.0 Å for N and 0.3 Å for V", "bare_work_function_eV": 3.76}, "film": {"formula": "NiSi2", "space_group": "Fm-3m", "lattice_lengths_A": [5.375, 5.375, 5.375], "face": "(110)", "cells_in_the_ending": 1, "outer_planes_before_relaxing": "NiSi₂, NiSi₂ at 1.9 Å", "on_the_relaxed_bare_face": "each element's outermost atom lies at a depth of 0.0 Å for Si and 0.1 Å for Ni", "note": "The lattice lengths are the unstrained crystal's, and the bare levels the strained film's.", "bare_work_function_eV": 4.68}, "fit": "5 cells of NiSi₂(110) on 12 of VN(100), with [1-1-1] along [01-2], in 100.8 Å² and 249 atoms; the film is strained by +2.3% and −3.5% in the plane and +0.5% along its normal", "values": {"work_of_separation_J_per_m2": 1.27, "shortest_distance_across_A": 1.8, "contact_potential_eV": 0.92}, "standard_errors": {}, "definitions": {"work_of_separation_J_per_m2": "The energy to part the interface into two relaxed slabs, with the film still strained.", "shortest_distance_across_A": "The shortest distance between an atom of the substrate and one of the film.", "contact_potential_eV": "The film's work function less the substrate's, on the bare faces that join."}, "search": ["the learned potential PET-MAD, with D3's dispersion, relaxed 32 placings, and has a work of separation of 1.41 J/m² for this one", "VN ends, before relaxing and in one cell of its face, in VN, VN at 2.0 Å", "NiSi₂ ends, before relaxing and in one cell of its face, in NiSi₂, NiSi₂ at 1.9 Å"], "other_endings": [], "bonding": "shortest distance across 1.80 Å (Si–N, the film's atom first); contacts within 1.17 times their covalent radii and 0.7 Å of both atoms' shortest: Si–N 1.0 per nm² at 1.80 Å, Si–V 12.9 per nm² at 2.43–3.08 Å, Ni–V 8.9 per nm² at 2.68–3.14 Å", "structure": {"cell_A": [[2.899, 8.696, 0.0], [-11.595, 0.0, 0.0], [0.0, 0.0, 38.4]], "symbols": "V N V N V N V N V N V N V N V N V N V N V N V N V N V N V N V N V N V N V N V N V N V N V N V N V N V N V N V N V N V N V N V N V N V N V N V N V N V N V N V N V N V N V N V N V N V N V N V N V N V N V N V N V N V N V N V N V N V N V N V N V N V N V N V N V N V N V N V N V N V N V N V N Ni Si Si Ni Si Si Ni Si Si Ni Si Si Ni Si Si Ni Si Si Ni Si Si Ni Si Si Ni Si Si Ni Si Si Ni Si Si Ni Si Si Ni Si Si Ni Si Si Ni Si Si Ni Si Si Ni Si Si Ni Si Si Ni Si Si Ni Si Si Ni Si Si Ni Si Si Ni Si Si Ni Si Si Ni Si Si Ni Si Si Ni Si Si Ni Si Si Ni Si Si Ni Si Si Ni Si Si Ni Si Si Ni Si Si Ni Si Si Ni Si Si", "substrate_atoms": 144, "positions_from_the_learned_potential_A": [[-7.25, 1.45, 7.35], [-8.69, 2.9, 7.1], [-5.8, 8.69, 9.15], [-7.24, 1.45, 9.26], [-7.25, 1.45, 11.29], [-8.7, 0.0, 11.29], [-8.87, 0.02, 13.33], [-7.35, 1.48, 13.28], [-7.07, 1.51, 15.28], [-8.61, 0.01, 15.34], [-5.84, 8.44, 17.25], [-7.26, 1.45, 17.29], [-7.25, 4.35, 7.35], [-8.69, 5.8, 7.1], [-8.69, 2.9, 9.15], [-7.24, 4.35, 9.26], [-7.25, 4.35, 11.29], [-8.7, 2.9, 11.29], [-8.71, 3.1, 13.28], [-7.13, 4.33, 13.3], [-7.32, 4.34, 15.35], [-8.69, 2.83, 15.31], [-8.55, 2.98, 17.24], [-7.22, 4.35, 17.37], [-7.25, 7.25, 7.35], [-11.59, 0.0, 7.1], [-8.69, 5.79, 9.15], [-7.24, 7.24, 9.26], [-7.25, 7.25, 11.29], [-8.7, 5.8, 11.29], [-8.68, 5.63, 13.31], [-7.22, 7.14, 13.3], [-7.26, 7.39, 15.33], [-8.68, 5.86, 15.34], [-8.8, 5.75, 17.34], [-7.3, 7.19, 17.31], [-4.35, 1.45, 7.35], [-5.79, 2.9, 7.1], [-2.9, 8.69, 9.15], [-4.34, 1.45, 9.26], [-4.35, 1.45, 11.29], [-5.8, 0.0, 11.29], [-5.8, 0.18, 13.32], [-4.23, 1.43, 13.3], [-4.5, 1.51, 15.31], [-2.88, 8.66, 15.32], [-5.79, 0.23, 17.26], [-4.35, 1.51, 17.32], [-4.35, 4.35, 7.35], [-5.79, 5.8, 7.1], [-5.8, 2.9, 9.15], [-4.34, 4.35, 9.26], [-4.35, 4.35, 11.29], [-5.8, 2.9, 11.29], [-5.76, 2.74, 13.32], [-4.32, 4.26, 13.33], [-4.34, 4.46, 15.45], [-5.79, 2.99, 15.37], [-5.86, 2.84, 17.88], [-4.4, 4.38, 17.44], [-4.35, 7.25, 7.35], [-8.69, 0.0, 7.1], [-5.8, 5.79, 9.15], [-4.34, 7.24, 9.26], [-4.35, 7.25, 11.29], [-5.8, 5.8, 11.29], [-5.61, 5.79, 13.25], [-4.36, 7.35, 13.32], [-4.35, 7.12, 15.39], [-5.84, 5.81, 15.32], [-5.74, 5.77, 17.34], [-4.3, 7.28, 17.35], [-1.45, 1.45, 7.35], [-2.89, 2.9, 7.1], [0.0, 8.69, 9.15], [-1.45, 1.45, 9.26], [-1.45, 1.45, 11.29], [-2.9, 0.0, 11.29], [0.03, 8.52, 13.27], [-1.43, 1.35, 13.31], [-1.48, 1.59, 15.38], [-2.89, 0.06, 15.36], [0.12, 8.67, 17.43], [-1.49, 1.49, 17.36], [-1.45, 4.35, 7.35], [-2.89, 5.8, 7.1], [-2.9, 2.9, 9.15], [-1.45, 4.35, 9.26], [-1.45, 4.35, 11.29], [-2.9, 2.9, 11.29], [-2.72, 2.9, 13.3], [-1.46, 4.47, 13.29], [-1.44, 4.21, 15.31], [-2.96, 2.92, 15.35], [-3.03, 3.03, 17.38], [-1.48, 4.39, 17.28], [-1.45, 7.25, 7.35], [-5.79, 0.0, 7.1], [-2.9, 5.79, 9.15], [-1.45, 7.24, 9.26], [-1.45, 7.25, 11.29], [-2.9, 5.8, 11.29], [-3.07, 5.82, 13.26], [-1.54, 7.28, 13.31], [-1.26, 7.24, 15.35], [-2.83, 5.81, 15.33], [-2.93, 5.83, 17.31], [-1.44, 7.29, 17.28], [-10.15, 1.45, 7.35], [0.0, 2.9, 7.1], [-8.69, 8.69, 9.15], [-10.14, 1.45, 9.26], [-10.15, 1.45, 11.29], [0.0, 0.0, 11.29], [-8.53, 8.68, 13.33], [-10.16, 1.56, 13.3], [-10.14, 1.3, 15.32], [-0.08, 0.02, 15.38], [2.8, 8.54, 17.37], [-10.14, 1.38, 17.38], [-10.15, 4.35, 7.35], [0.0, 5.8, 7.1], [0.0, 2.9, 9.15], [-10.14, 4.35, 9.26], [1.45, 4.35, 11.29], [-0.0, 2.9, 11.29], [-0.18, 2.92, 13.31], [1.34, 4.37, 13.31], [-9.99, 4.36, 15.38], [0.08, 2.88, 15.34], [-0.23, 2.96, 17.28], [-10.12, 4.27, 17.34], [1.45, 7.25, 7.35], [-2.89, 0.0, 7.1], [0.0, 5.79, 9.15], [1.45, 7.24, 9.26], [1.45, 7.25, 11.29], [-0.0, 5.8, 11.29], [-0.01, 5.99, 13.26], [1.55, 7.23, 13.36], [1.37, 7.26, 15.5], [0.03, 5.74, 15.35], [0.01, 5.86, 17.41], [1.42, 7.19, 17.54], [-5.52, 1.02, 31.19], [-3.47, 7.5, 31.3], [-5.84, 6.71, 31.3], [-4.65, 7.11, 29.24], [-6.56, 8.4, 29.4], [-6.8, 0.59, 29.4], [-5.52, 1.02, 27.44], [-3.36, 7.54, 27.44], [-5.94, 6.67, 27.44], [-4.65, 7.1, 25.56], [-6.56, 8.4, 25.56], [-6.79, 0.59, 25.56], [-5.5, 1.0, 23.69], [-3.36, 7.52, 23.67], [-5.95, 6.69, 23.67], [-4.65, 7.09, 21.86], [-6.52, 8.47, 21.77], [-6.83, 0.58, 21.79], [-5.68, 1.02, 19.94], [-3.45, 7.53, 19.86], [-5.88, 6.73, 19.88], [-7.84, 7.98, 31.19], [-8.68, 5.76, 31.3], [0.54, 4.97, 31.3], [1.73, 5.37, 29.24], [-0.18, 6.66, 29.4], [2.48, 7.55, 29.4], [-7.84, 7.97, 27.44], [-8.57, 5.8, 27.44], [0.44, 4.93, 27.44], [1.73, 5.36, 25.56], [-0.18, 6.66, 25.56], [2.48, 7.55, 25.56], [-7.85, 7.99, 23.67], [-8.59, 5.81, 23.65], [0.47, 4.93, 23.63], [1.73, 5.41, 21.75], [-0.23, 6.65, 21.7], [2.51, 7.6, 21.72], [-7.76, 8.13, 19.97], [-8.52, 5.88, 19.91], [0.38, 4.94, 19.84], [-1.46, 6.24, 31.19], [-2.31, 4.02, 31.3], [-4.68, 3.23, 31.3], [-3.49, 3.63, 29.24], [-5.4, 4.92, 29.4], [-2.74, 5.81, 29.4], [-1.46, 6.23, 27.44], [-2.2, 4.06, 27.44], [-4.78, 3.2, 27.44], [-3.49, 3.63, 25.56], [-5.4, 4.92, 25.56], [-2.73, 5.81, 25.56], [-1.45, 6.22, 23.67], [-2.2, 4.04, 23.67], [-4.79, 3.19, 23.68], [-3.5, 3.59, 21.84], [-5.4, 4.92, 21.76], [-2.77, 5.77, 21.77], [-1.58, 6.17, 19.95], [-2.23, 3.94, 19.81], [-4.68, 3.13, 19.95], [-6.68, 4.5, 31.19], [-7.52, 2.29, 31.3], [-9.9, 1.49, 31.3], [-8.71, 1.89, 29.24], [0.98, 3.18, 29.4], [-7.96, 4.07, 29.4], [-6.68, 4.5, 27.44], [-7.42, 2.32, 27.44], [-10.0, 1.46, 27.44], [-8.7, 1.89, 25.56], [0.98, 3.18, 25.56], [-7.95, 4.07, 25.56], [-6.68, 4.51, 23.66], [-7.38, 2.33, 23.71], [-9.99, 1.47, 23.67], [-8.64, 1.94, 21.92], [1.02, 3.18, 21.75], [-7.94, 4.1, 21.69], [-6.59, 4.5, 19.9], [-7.66, 2.31, 19.83], [-10.07, 1.55, 19.18], [-0.3, 2.76, 31.19], [-1.15, 0.55, 31.3], [-0.62, 8.45, 31.3], [-2.33, 0.15, 29.24], [-4.24, 1.45, 29.4], [-1.58, 2.33, 29.4], [-0.3, 2.76, 27.44], [-1.04, 0.58, 27.44], [-0.72, 8.41, 27.44], [-2.33, 0.15, 25.56], [-4.24, 1.44, 25.56], [-1.57, 2.33, 25.56], [-0.3, 2.76, 23.69], [-1.06, 0.58, 23.65], [-0.71, 8.4, 23.67], [-2.35, 0.13, 21.81], [-4.29, 1.39, 21.72], [-1.56, 2.32, 21.75], [-0.25, 2.75, 20.0], [-1.07, 0.58, 19.86], [-0.77, 8.42, 19.85]], "relaxed_positions_A": [[-7.25, 1.45, 7.35], [-8.69, 2.9, 7.1], [-5.8, 8.69, 9.15], [-7.24, 1.45, 9.26], [-7.25, 1.45, 11.29], [-8.7, 0.0, 11.29], [-8.91, 0.04, 13.35], [-7.38, 1.48, 13.27], [-7.17, 1.52, 15.27], [-8.64, 0.01, 15.37], [-5.84, 8.39, 17.32], [-7.23, 1.43, 17.32], [-7.25, 4.35, 7.35], [-8.69, 5.8, 7.1], [-8.69, 2.9, 9.15], [-7.24, 4.35, 9.26], [-7.25, 4.35, 11.29], [-8.7, 2.9, 11.29], [-8.73, 3.15, 13.26], [-7.1, 4.32, 13.28], [-7.21, 4.31, 15.31], [-8.72, 2.89, 15.3], [-8.47, 2.89, 17.24], [-7.21, 4.3, 17.36], [-7.25, 7.25, 7.35], [-11.59, 0.0, 7.1], [-8.69, 5.79, 9.15], [-7.24, 7.24, 9.26], [-7.25, 7.25, 11.29], [-8.7, 5.8, 11.29], [-8.68, 5.57, 13.29], [-7.22, 7.13, 13.3], [-7.26, 7.35, 15.35], [-8.65, 5.78, 15.33], [-8.77, 5.82, 17.35], [-7.28, 7.16, 17.36], [-4.35, 1.45, 7.35], [-5.79, 2.9, 7.1], [-2.9, 8.69, 9.15], [-4.34, 1.45, 9.26], [-4.35, 1.45, 11.29], [-5.8, 0.0, 11.29], [-5.81, 0.22, 13.3], [-4.2, 1.43, 13.28], [-4.43, 1.49, 15.29], [-2.89, 8.68, 15.31], [-5.78, 0.19, 17.29], [-4.35, 1.48, 17.33], [-4.35, 4.35, 7.35], [-5.79, 5.8, 7.1], [-5.8, 2.9, 9.15], [-4.34, 4.35, 9.26], [-4.35, 4.35, 11.29], [-5.8, 2.9, 11.29], [-5.76, 2.69, 13.32], [-4.33, 4.22, 13.32], [-4.32, 4.37, 15.41], [-5.77, 2.92, 15.38], [-5.84, 2.82, 17.97], [-4.42, 4.31, 17.43], [-4.35, 7.25, 7.35], [-8.69, 0.0, 7.1], [-5.8, 5.79, 9.15], [-4.34, 7.24, 9.26], [-4.35, 7.25, 11.29], [-5.8, 5.8, 11.29], [-5.57, 5.79, 13.23], [-4.36, 7.4, 13.3], [-4.37, 7.19, 15.35], [-5.81, 5.79, 15.31], [-5.78, 5.61, 17.32], [-4.33, 7.21, 17.35], [-1.45, 1.45, 7.35], [-2.89, 2.9, 7.1], [0.0, 8.69, 9.15], [-1.45, 1.45, 9.26], [-1.45, 1.45, 11.29], [-2.9, 0.0, 11.29], [0.04, 8.47, 13.26], [-1.43, 1.33, 13.31], [-1.45, 1.47, 15.39], [-2.9, -0.01, 15.33], [0.11, 8.71, 17.36], [-1.48, 1.47, 17.41], [-1.45, 4.35, 7.35], [-2.89, 5.8, 7.1], [-2.9, 2.9, 9.15], [-1.45, 4.35, 9.26], [-1.45, 4.35, 11.29], [-2.9, 2.9, 11.29], [-2.68, 2.89, 13.27], [-1.46, 4.49, 13.26], [-1.42, 4.21, 15.21], [-2.9, 2.88, 15.34], [-3.06, 3.0, 17.38], [-1.45, 4.38, 17.26], [-1.45, 7.25, 7.35], [-5.79, 0.0, 7.1], [-2.9, 5.79, 9.15], [-1.45, 7.24, 9.26], [-1.45, 7.25, 11.29], [-2.9, 5.8, 11.29], [-3.13, 5.83, 13.27], [-1.59, 7.27, 13.29], [-1.38, 7.17, 15.34], [-2.87, 5.78, 15.32], [-2.9, 5.87, 17.3], [-1.45, 7.29, 17.31], [-10.15, 1.45, 7.35], [0.0, 2.9, 7.1], [-8.69, 8.69, 9.15], [-10.14, 1.45, 9.26], [-10.15, 1.45, 11.29], [0.0, 0.0, 11.29], [-8.5, 8.68, 13.32], [-10.17, 1.6, 13.28], [-10.14, 1.34, 15.25], [-0.04, -0.02, 15.38], [2.79, 8.51, 17.38], [-10.13, 1.4, 17.39], [-10.15, 4.35, 7.35], [0.0, 5.8, 7.1], [0.0, 2.9, 9.15], [-10.14, 4.35, 9.26], [1.45, 4.35, 11.29], [0.0, 2.9, 11.29], [-0.2, 2.93, 13.37], [1.3, 4.37, 13.3], [-10.13, 4.42, 15.4], [0.05, 2.87, 15.37], [-0.23, 2.93, 17.33], [-10.1, 4.27, 17.34], [1.45, 7.25, 7.35], [-2.89, 0.0, 7.1], [0.0, 5.79, 9.15], [1.45, 7.24, 9.26], [1.45, 7.25, 11.29], [0.0, 5.8, 11.29], [-0.02, 6.04, 13.24], [1.59, 7.22, 13.35], [1.43, 7.2, 15.47], [0.0, 5.76, 15.33], [0.02, 5.89, 17.38], [1.41, 7.2, 17.55], [-5.34, 1.06, 31.25], [-3.29, 7.54, 31.36], [-5.66, 6.75, 31.36], [-4.47, 7.14, 29.3], [-6.38, 8.44, 29.46], [-6.62, 0.63, 29.46], [-5.34, 1.05, 27.5], [-3.18, 7.57, 27.5], [-5.76, 6.71, 27.5], [-4.47, 7.14, 25.62], [-6.38, 8.44, 25.62], [-6.61, 0.63, 25.62], [-5.31, 1.04, 23.75], [-3.18, 7.56, 23.72], [-5.76, 6.74, 23.71], [-4.47, 7.14, 21.88], [-6.36, 8.5, 21.79], [-6.66, 0.64, 21.83], [-5.49, 1.04, 19.97], [-3.25, 7.54, 19.86], [-5.69, 6.76, 19.89], [-7.66, 8.02, 31.25], [-8.51, 5.8, 31.36], [0.72, 5.01, 31.36], [1.91, 5.4, 29.3], [-0.0, 6.7, 29.46], [2.65, 7.58, 29.46], [-7.66, 8.01, 27.5], [-8.4, 5.83, 27.5], [0.62, 4.97, 27.5], [1.91, 5.4, 25.62], [-0.01, 6.7, 25.62], [2.66, 7.59, 25.62], [-7.67, 8.02, 23.73], [-8.43, 5.84, 23.69], [0.65, 4.98, 23.67], [1.91, 5.45, 21.78], [-0.05, 6.67, 21.74], [2.72, 7.64, 21.74], [-7.55, 8.12, 19.94], [-8.34, 5.86, 19.92], [0.57, 4.98, 19.86], [-1.29, 6.28, 31.25], [-2.13, 4.06, 31.36], [-4.5, 3.27, 31.36], [-3.31, 3.66, 29.3], [-5.22, 4.96, 29.46], [-2.56, 5.84, 29.46], [-1.28, 6.27, 27.5], [-2.02, 4.09, 27.5], [-4.6, 3.23, 27.5], [-3.31, 3.66, 25.62], [-5.22, 4.96, 25.62], [-2.56, 5.85, 25.62], [-1.28, 6.26, 23.72], [-2.03, 4.07, 23.73], [-4.6, 3.24, 23.73], [-3.31, 3.62, 21.89], [-5.2, 4.95, 21.82], [-2.58, 5.82, 21.8], [-1.39, 6.2, 19.94], [-2.08, 3.98, 19.84], [-4.49, 3.19, 19.96], [-6.5, 4.54, 31.25], [-7.35, 2.32, 31.36], [-9.72, 1.53, 31.36], [-8.53, 1.92, 29.3], [1.16, 3.22, 29.46], [-7.78, 4.11, 29.46], [-6.5, 4.53, 27.5], [-7.24, 2.35, 27.5], [-9.82, 1.49, 27.5], [-8.53, 1.92, 25.62], [1.15, 3.22, 25.62], [-7.77, 4.11, 25.62], [-6.51, 4.55, 23.73], [-7.22, 2.35, 23.74], [-9.81, 1.52, 23.72], [-8.49, 1.99, 21.94], [1.18, 3.2, 21.78], [-7.76, 4.14, 21.74], [-6.39, 4.55, 19.97], [-7.48, 2.37, 19.86], [-9.96, 1.59, 19.18], [-0.13, 2.8, 31.25], [-0.97, 0.58, 31.36], [-0.44, 8.49, 31.36], [-2.15, 0.18, 29.3], [-4.06, 1.48, 29.46], [-1.4, 2.37, 29.46], [-0.12, 2.79, 27.5], [-0.86, 0.61, 27.5], [-0.54, 8.45, 27.5], [-2.15, 0.18, 25.62], [-4.06, 1.48, 25.62], [-1.4, 2.37, 25.62], [-0.13, 2.8, 23.75], [-0.89, 0.6, 23.69], [-0.51, 8.44, 23.7], [-2.17, 0.16, 21.81], [-4.12, 1.42, 21.76], [-1.38, 2.37, 21.8], [-0.11, 2.8, 20.0], [-0.84, 0.61, 19.92], [-0.6, 8.46, 19.88]], "largest_force_eV_per_A": 0.105}, "run_times": ["structure search with the learned potential PET-MAD and D3 (249 atoms): 701 s on 16 vCPUs (AMD EPYC).", "r²SCAN+rVV10 relaxation of a slab in our DFT code, 4 runs (105 to 249 atoms): 112 to 3,041 s each on 16 vCPUs (AMD EPYC, Intel Xeon).", "r²SCAN+rVV10 single point of a slab in our DFT code (249 atoms): 363 s on 60 vCPUs (Intel Xeon).", "r²SCAN+rVV10 single point of a slab in our DFT code, 2 runs (105 to 144 atoms): 102 to 218 s each on 16 vCPUs (AMD EPYC, Intel Xeon)."]}